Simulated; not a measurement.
{"formula": "CsLa(SO4)2", "space_group": "P-3", "property": "relaxed structure and formation energy", "method": {"name": "r²SCAN", "program": "dft", "known_error": "On oxides and halides in our tests, it missed measured formation enthalpies by 0.07 eV per atom and volumes by 1% on average. Its competing phases and elements may have used any of our builds. Put on one zero, their energies agreed within 0.13 meV per atom in nine of ten, but about one magnetic run in fifty ended in another state."}, "notes": ["A learned potential took the relaxation's first steps, and DFT finished it. No distortion of lower symmetry was looked for, except any that an order of spins or orbitals brings, so the crystal may be unstable against one.", "The hull is built from a list of measured and predicted phases of these elements, in the same method. Most of those were relaxed by a learned potential and then loosely by DFT, which in a few left the potential's cell as it was.", "A label such as O1 counts that element's sites, in the structure's order.", "The gap in r²SCAN is typically 20 to 30% too narrow, by our tests."], "caution": "Some of these results are doubtful; see the notes after them.", "values": {"formation_energy_eV_per_atom": -2.244, "energy_above_hull_meV_per_atom": 55, "cohesive_energy_eV_per_atom": 5.01, "band_gap_eV": 5.36, "gap_is_direct": true, "least_direct_gap_eV": 5.36, "density_g_per_cm3": 3.4, "volume_Å3_per_atom": 18.86, "magnetic_order": "none", "dimensions_of_bonding": 3, "is_polar": false, "nearest_neighbours_Å": {"S–O": 1.45, "La–O": 2.4, "Cs–O": 3.27}, "neighbours": {"Cs": "12 O (6 at 3.27 and 6 at 3.52 Å)", "La": "6 O at 2.40 Å [LaO₆ octahedron, angles 85 to 95°]", "S": "4 O (1 at 1.45 and 3 at 1.49 Å)", "O1": "1 S at 1.45 Å and 3 Cs at 3.27 Å", "O2": "1 S at 1.49 Å, 1 La at 2.40 Å and 1 Cs at 3.52 Å"}, "lowest_mixture_of_other_formulas": [{"formula": "La2(SO4)3", "space_group": "C2/c", "share_of_atoms": 0.708, "formation_energy_eV_per_atom": -2.341, "structure_is_by_analogy": true}, {"formula": "Cs2SO4", "space_group": "Pnma", "share_of_atoms": 0.292, "formation_energy_eV_per_atom": -2.043, "structure_is_from": "the Materials Project"}], "energy_above_that_mixture_meV_per_atom": 10}, "measured": ["Measured on CsLa(SO4)2 (monoclinic, P21/c): density 4.19 g/cm³.", "Measured on CsLa(SO4)2 (monoclinic, P21/c): density 4.13 g/cm³ (calculated from X-ray cell).", "Measured on CsLaS2O8 (P21/c): volume 15.53 Å³/atom (diffraction)."], "structure": {"cell": {"a": 5.404, "c": 8.948}, "sites": [["Cs", "1a", 0, 0, 0], ["La", "1b", 0, 0, 0.5], ["S", "2d", "1/3", "2/3", 0.2729], ["O", "2d", "1/3", "2/3", 0.111], ["O", "6g", 0.1035, 0.388, 0.3326]], "relaxed_in": "r²SCAN", "before_relaxation": {"source": "a calculated one from the Alexandria database", "space_group": "P-3", "cell": {"a": 5.55, "c": 9.06}, "sites": [["Cs", "1a", 0, 0, 0], ["La", "1b", 0, 0, 0.5], ["S", "2d", "1/3", "2/3", 0.2766], ["O", "2d", "1/3", "2/3", 0.1155], ["O", "6g", 0.1288, 0.3842, 0.3358]]}}, "notes_on_the_results": {"notes": ["Through its 6 O, La shares corners with 6 S. Through its 4 O, S shares corners with 3 La. That count leaves out Cs.", "The formation energy is relative to bcc Cs, double hcp La, orthorhombic S₈ and O₂ molecules.", "The crystal lies 55 meV per atom above another structure of this formula, a measured one (COD 2106082) in space group P2_1/c. That structure has a formation energy of −2.299 eV per atom and 15.8 Å³ per atom, and is listed with 48 atoms in its primitive cell. On its own mesh of k-points, that structure's gap is 5.3 eV in r²SCAN.", "No moments survive from a start with parallel spins.", "The band gap is direct, at Γ. The conduction bands are as low at A, to within 0.01 eV."]}, "run_times": {"relaxation_and_ground_state": ["The learned potential PET-MAD, first guess at the structure, which DFT may not use (12 atoms): 17 s on 4 vCPUs (AMD EPYC).", "r²SCAN single point, 2 runs (12 atoms): 9 s (48 k-points, spin-polarised) and 10 s (192 k-points) on 4 vCPUs (AMD EPYC).", "r²SCAN relaxation (12 atoms, 48 k-points, 6 steps): 6 s on 4 vCPUs (AMD EPYC).", "r²SCAN single point with band energies, 2 runs (12 atoms, 48 k-points): 5 s (bands at 6 k-points) and 9 s (bands at 52 k-points) on 4 vCPUs (AMD EPYC).", "Together these used 3.7 vCPU-minutes."]}}